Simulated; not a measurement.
{"formula": "La3NiRh3Ge4", "space_group": "Immm", "property": "random alloy", "of": {"alloy": "La3(Ni1-xRhx)4Ge4", "x": 0.75}, "method": {"name": "r²SCAN on a special quasirandom cell of 55 atoms, at 0 K and without the entropy of mixing", "program": "The DFT code, and icet 4.0 for the arrangement", "known_error": "We have no test on such alloys, and in our tests on eight alloys of two metals, the mixing energy missed the measured or fitted one by 17 meV per atom on average, and by 48 in Cu–Au."}, "notes": ["Neither end member was found to have moments, and the cell was calculated without spin.", "The distances are means over each shared site's 3 or 4 nearest atoms.", "Ni is spread evenly over 2 kinds of site, though real atoms may prefer one.", "The formation energy is relative to double hcp La, ferromagnetic fcc Ni, fcc Rh and diamond Ge."], "structure": {"cell": {"a": 4.2, "b": 4.238, "c": 24.984}, "sites": [["La", "2a", 0, 0, 0], ["La", "4j", 0.5, 0, 0.3541], [{"Ni": 0.25, "Rh": 0.75}, "4i", 0, 0, 0.2495], [{"Ni": 0.25, "Rh": 0.75}, "4j", 0.5, 0, 0.1003], ["Ge", "4i", 0, 0, 0.4494], ["Ge", "4j", 0.5, 0, 0.1991]], "relaxed_in": "r²SCAN", "starting_structure": "one between the relaxed La3Ni4Ge4 and La3Rh4Ge4, both begun in the structure of La3Ni4Ge4, which is a calculated one from the Open Quantum Materials Database"}, "values": {"mixing_energy_meV_per_atom": 6.4, "interaction_parameter_eV_per_shared_site": 0.094, "formation_energy_eV_per_atom": -0.923, "density_g_per_cm3": 8.03, "volume_Å3_per_atom": 20.21, "volume_above_vegards_law_percent": 0.0, "mean_nearest_neighbour_distances_Å": {"Ni–Ge": 2.39, "Rh–Ge": 2.49}}, "ground_state": {"method": "r²SCAN", "program": "dft", "energy_above_hull_meV_per_atom": 9}, "notes_on_the_results": {"notes": ["The mixing energy takes the end members on the cell's own k-points, and would be 6.4 meV per atom with them on their usual meshes. In our tests on small cells of metals, the k-points left errors of up to 4 meV per atom in the mixing energy.", "The structure is the supercell's average, in La3Ni4Ge4's symmetry, and the atoms lie up to 0.21 Å from its sites. A learned potential took the relaxation's first steps, and DFT finished it."]}, "run_times": {"this_property": ["r²SCAN single point, 9 runs (11 atoms): from 13 s (144 k-points, light settings) to 40 s (144 k-points, spin-polarised, light settings) on 4 vCPUs (AMD EPYC), summing to 3.6 min.", "r²SCAN single point, 3 runs: from 13 s (11 atoms, 480 k-points) to 22 s (22 atoms, 100 k-points, spin-polarised, light settings) on 16 vCPUs (AMD EPYC), summing to 56 s.", "r²SCAN relaxation (11 atoms, 200 k-points, 5 steps): 16 s on 16 vCPUs (AMD EPYC).", "r²SCAN single point with band energies (11 atoms, 200 k-points, bands at 186 k-points): 15 s on 16 vCPUs (AMD EPYC).", "The learned potential PET-MAD, first guess at the structure, which DFT may not use (11 atoms): 12 s on 4 vCPUs (AMD EPYC).", "r²SCAN single point, 9 runs (11 atoms): from 14 s (144 k-points, light settings) to 31 s (400 k-points) on 4 vCPUs (AMD EPYC), summing to 3.2 min.", "r²SCAN single point, 7 runs: from 21 s (22 atoms, 72 k-points, spin-polarised, light settings) to 6.3 min (55 atoms, 120 k-points) on 16 vCPUs (AMD EPYC), summing to 9.4 min.", "r²SCAN relaxation, 2 runs: 16 s (11 atoms, 200 k-points, 5 steps) and 5.1 min (55 atoms, 48 k-points, 6 steps) on 16 vCPUs (AMD EPYC).", "r²SCAN relaxation (11 atoms, 72 k-points, 5 steps): 22 s on 4 vCPUs (AMD EPYC).", "r²SCAN single point with band energies (11 atoms, 200 k-points, bands at 174 k-points): 15 s on 16 vCPUs (AMD EPYC).", "The learned potential PET-MAD, relaxations of the shaken end members, with the choice of their supercell (55 atoms): 33 s on 4 vCPUs (AMD EPYC).", "icet and the learned potential PET-MAD, search for a special quasirandom structure, and its relaxation to start DFT from (55 atoms): 54 s on 4 vCPUs (AMD EPYC).", "Together these used 5.0 vCPU-hours.", "Its runs, timed or not, include those on its pure end members."]}}